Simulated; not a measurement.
{"material": "amorphous P₀.₈La₀.₂O₂.₃ on monolayer MoS₂", "family": "amorphous insulators on monolayer channels", "design": {"channel": "MoS2", "host": "P", "guest": "La", "share": 0.2, "nitrogen": 0}, "what": "one periodic stack of amorphous P₀.₈La₀.₂O₂.₃ and monolayer MoS₂, with two interfaces", "formula": "La7Mo12H8O87P29S24", "method": "A stack is periodic, with one perfect trigonal prismatic sheet of 12 formula units between the two faces of a film of the insulator. The film was melted and quenched alone by the learned potential PET-MAD, with every mass set to 25 u, and four hydrogens on each face, which extra anions balance (two H₂O in an oxide). Restraints kept it within 21 Å, the anions apart, and each hydrogen on an anion near its face. That potential, with D3's dispersion, laid the sheet on the film and set the stack's height. Then r²SCAN+rVV10 relaxed its atoms for up to about eight steps at Γ, and r²SCAN at one other k-point lined up the sheet and the film's middle by the potentials at their atoms. The insulator's edges are medians over 6 cells of the glass alone, which PET-MAD quenched and r²SCAN relaxed. They are from PBE0 with 1/ε∞ of exact exchange, in one snapshot of PET-MAD's zero-point and 300 K vibrations. The sheet is cut from the 2H crystal, as r²SCAN+rVV10 relaxes that. Its edges are the free sheet's in HSE06, each moved as spin–orbit coupling moves r²SCAN's. The code is our DFT code, but for the crystal, the spin–orbit shifts and the glass's ε∞, which are VASP's.", "check_against_measurements": {"summary": "This method failed its check, against 20 barriers for holes by photoemission on MoS₂ and WS₂ of one or more layers. A change of insulator was 1.31 eV off (root mean square), where 0.5 was allowed and predicting no change gives 1.28. The values were 1.0 eV off, and the worst, one each of TiO₂ and ZnO, 2.5 eV. Three changes of channel on silica were 0.95 eV off, against 0.57. Six conduction edges by internal photoemission were from 0.4 eV too low to 1.4 eV too high. These figures are from before hydrogen was tethered to the anions in the melt. The channel's gap, which the barrier for electrons subtracts, is unchecked, as are the density, the permittivity and the bonds.", "properties": {}}, "caveats": ["The barriers rest on the dipoles of the film's faces, which the potential and the assumed amount of hydrogen set, and the standard errors leave that out. The potential feels no long-range field, and nothing keeps a film unpolarised. So a stack's barriers are for the film's middle, between faces whose own can differ by 2 eV. An insulator that is grown on a sheet may meet it quite differently, and its screening of the sheet's gap isn't included.", "A stack has a gap if r²SCAN gives it over 0.3 eV at its one k-point. The others are averaged in, and the mean is unsound if they are the majority.", "By our own rule, a cell is partly crystallised if its cations' strongest Bragg peak is over half a perfect crystal's. Glassy ones have 0.15 to 0.4 of it, and some lie between.", "The hybrid's gaps of these glasses can miss those of real films by about 2 eV either way. Silica's is 9.9 eV against a measured 8.9 (Afanas'ev and Stesmans, 2000).", "The quick quench leaves defects in some films, such as molecules of water, or silicon with under four anions."], "this_stack": {"electron_barrier_ev": 4.001, "hole_barrier_ev": 2.942, "r2scan_gap_at_one_k_point_ev": 0.11}, "mean_of_all_stacks": {"electron_barrier_ev": 3.267, "hole_barrier_ev": 3.674, "percent_with_a_gap": 68.75}, "partly_crystallised": false, "strongest_bragg_peak_of_the_cations": 0.226, "closest_pair_across_without_hydrogen": {"atoms": "S–O", "angstrom": 2.62}, "hydrogens_on_no_anion": 0, "oxygens_with_two_or_more_hydrogens": 2, "quench_ps": 14.7, "structure_from_learned_potential": {"lattice_angstrom": [[11.0, 0.0, 0.0], [-5.5, 9.526, 0.0], [0.0, 0.0, 26.291]], "sites_fractional": [["Mo", 0.1783, 0.6636, 0.059], ["S", 0.8451, 0.3293, 0.9998], ["S", 0.8429, 0.3299, 0.1182], ["Mo", 0.3447, 0.9964, 0.0589], ["S", 0.0119, 0.6657, 0.0002], ["S", 0.0111, 0.6621, 0.118], ["Mo", 0.1777, 0.1637, 0.06], ["S", 0.8451, 0.8302, 0.0008], ["S", 0.8438, 0.8293, 0.119], ["Mo", 0.3448, 0.4974, 0.0591], ["S", 0.0122, 0.1651, 0.0015], ["S", 0.0106, 0.1645, 0.1191], ["Mo", 0.511, 0.8299, 0.059], ["S", 0.1774, 0.4964, 0.0001], ["S", 0.1794, 0.4982, 0.1183], ["Mo", 0.5118, 0.3302, 0.0586], ["S", 0.177, 0.9972, 0.0005], ["S", 0.1792, 0.9971, 0.1187], ["Mo", 0.6777, 0.6628, 0.0595], ["S", 0.3432, 0.3294, 0.0002], ["S", 0.3463, 0.3318, 0.1183], ["Mo", 0.8447, 0.9969, 0.0597], ["S", 0.5115, 0.6637, 0.0001], ["S", 0.511, 0.6641, 0.1184], ["Mo", 0.6774, 0.1628, 0.0587], ["S", 0.3447, 0.83, 0.9997], ["S", 0.345, 0.8303, 0.1182], ["Mo", 0.845, 0.4963, 0.0584], ["S", 0.5109, 0.1629, 0.9995], ["S", 0.5112, 0.1642, 0.1175], ["Mo", 0.0115, 0.8301, 0.0599], ["S", 0.6781, 0.4973, 0.9995], ["S", 0.6796, 0.4958, 0.1173], ["Mo", 0.0113, 0.3308, 0.06], ["S", 0.6786, 0.996, 0.0], ["S", 0.6769, 0.9967, 0.1182], ["La", 0.2897, 0.3687, 0.3341], ["O", 0.5172, 0.3334, 0.4748], ["O", 0.4416, 0.2439, 0.6939], ["O", 0.5686, 0.1173, 0.7877], ["La", 0.743, 0.9465, 0.6628], ["O", 0.7913, 0.1959, 0.6426], ["P", 0.0732, 0.9191, 0.8059], ["O", 0.067, 0.1888, 0.4057], ["O", 0.626, 0.1687, 0.5278], ["P", 0.178, 0.624, 0.7466], ["O", 0.5899, 0.532, 0.2049], ["P", 0.9167, 0.7794, 0.6159], ["O", 0.9843, 0.5162, 0.3394], ["O", 0.3425, 0.3779, 0.2435], ["O", 0.8469, 0.2691, 0.3733], ["O", 0.6073, 0.8926, 0.5779], ["O", 0.9512, 0.7406, 0.6688], ["O", 0.1033, 0.6127, 0.7977], ["O", 0.4655, 0.0107, 0.5953], ["O", 0.2535, 0.3094, 0.7135], ["La", 0.8215, 0.5701, 0.3047], ["P", 0.077, 0.0528, 0.2732], ["O", 0.5087, 0.8699, 0.7851], ["O", 0.861, 0.457, 0.6363], ["O", 0.6214, 0.2739, 0.6123], ["O", 0.6012, 0.1169, 0.2227], ["O", 0.0626, 0.8042, 0.3158], ["O", 0.4174, 0.6118, 0.3374], ["O", 0.9386, 0.2577, 0.4707], ["P", 0.4988, 0.4227, 0.2425], ["La", 0.8907, 0.9426, 0.3924], ["P", 0.2186, 0.619, 0.5675], ["O", 0.9754, 0.0686, 0.6393], ["O", 0.0598, 0.603, 0.8896], ["O", 0.0158, 0.9575, 0.4834], ["O", 0.9428, 0.0637, 0.8992], ["O", 0.061, 0.3436, 0.3133], ["O", 0.5152, 0.1503, 0.307], ["O", 0.4624, 0.8575, 0.3498], ["O", 0.2788, 0.7929, 0.7336], ["O", 0.0474, 0.7856, 0.8384], ["O", 0.091, 0.5352, 0.7059], ["O", 0.5039, 0.6269, 0.5079], ["P", 0.4238, 0.2214, 0.4371], ["O", 0.7122, 0.3245, 0.8481], ["O", 0.0543, 0.9129, 0.5975], ["O", 0.2107, 0.0433, 0.8131], ["O", 0.7219, 0.8316, 0.4635], ["P", 0.5302, 0.1656, 0.568], ["O", 0.0883, 0.1658, 0.2342], ["P", 0.5829, 0.3659, 0.7155], ["O", 0.2591, 0.8699, 0.2556], ["O", 0.2293, 0.4937, 0.5714], ["O", 0.6091, 0.5825, 0.4309], ["P", 0.0727, 0.3019, 0.4412], ["O", 0.0472, 0.8724, 0.7484], ["O", 0.7245, 0.0536, 0.7394], ["O", 0.3762, 0.2679, 0.3917], ["O", 0.8443, 0.7035, 0.3888], ["P", 0.28, 0.8115, 0.4822], ["P", 0.7486, 0.5742, 0.4206], ["O", 0.4789, 0.123, 0.4244], ["O", 0.7045, 0.4446, 0.387], ["O", 0.1503, 0.946, 0.4088], ["O", 0.2843, 0.7937, 0.428], ["O", 0.0726, 0.9348, 0.2362], ["P", 0.5096, 0.7534, 0.3617], ["P", 0.9299, 0.5305, 0.5843], ["O", 0.575, 0.3453, 0.7745], ["P", 0.5826, 0.2489, 0.819], ["O", 0.9419, 0.9315, 0.8199], ["P", 0.9874, 0.3842, 0.3529], ["O", 0.9425, 0.9929, 0.3029], ["P", 0.1029, 0.8143, 0.2592], ["O", 0.4822, 0.716, 0.4234], ["O", 0.2208, 0.1155, 0.65], ["O", 0.8065, 0.8171, 0.7194], ["O", 0.0308, 0.4434, 0.2121], ["O", 0.623, 0.5034, 0.6953], ["O", 0.2889, 0.8114, 0.8536], ["O", 0.4306, 0.8849, 0.5106], ["O", 0.3777, 0.37, 0.6258], ["O", 0.7189, 0.0392, 0.8372], ["La", 0.7538, 0.3073, 0.4518], ["O", 0.2026, 0.6646, 0.5121], ["P", 0.5916, 0.2264, 0.2598], ["O", 0.6662, 0.8159, 0.3545], ["P", 0.585, 0.6969, 0.4603], ["P", 0.8486, 0.9367, 0.8703], ["O", 0.092, 0.6113, 0.5981], ["O", 0.144, 0.1624, 0.5644], ["O", 0.2065, 0.3683, 0.4723], ["O", 0.2086, 0.1138, 0.306], ["P", 0.3188, 0.2769, 0.6715], ["O", 0.497, 0.8049, 0.6919], ["P", 0.6479, 0.0283, 0.7884], ["O", 0.4994, 0.2758, 0.2282], ["P", 0.1515, 0.9834, 0.4635], ["La", 0.3572, 0.3734, 0.535], ["O", 0.7366, 0.3501, 0.2654], ["P", 0.7453, 0.2986, 0.6481], ["P", 0.8941, 0.7492, 0.7268], ["O", 0.9535, 0.3563, 0.8701], ["O", 0.8111, 0.5535, 0.4687], ["O", 0.9025, 0.6566, 0.5793], ["O", 0.5538, 0.4573, 0.2972], ["P", 0.1396, 0.711, 0.8489], ["O", 0.4093, 0.1849, 0.5611], ["P", 0.0975, 0.0772, 0.6111], ["O", 0.279, 0.1355, 0.4728], ["O", 0.2046, 0.8915, 0.5001], ["O", 0.3248, 0.6236, 0.7588], ["O", 0.0944, 0.4277, 0.4027], ["La", 0.3215, 0.9586, 0.3453], ["O", 0.9983, 0.6797, 0.2327], ["O", 0.8902, 0.436, 0.5413], ["O", 0.4485, 0.1977, 0.8498], ["O", 0.3429, 0.7552, 0.5922], ["O", 0.6924, 0.3096, 0.7018], ["O", 0.8553, 0.6206, 0.7546], ["O", 0.788, 0.787, 0.6113], ["P", 0.4751, 0.8888, 0.5682], ["P", 0.4185, 0.7818, 0.7397], ["H", 0.0308, 0.3982, 0.2438], ["H", 0.187, 0.2434, 0.2295], ["H", 0.0296, 0.5279, 0.2219], ["H", 0.544, 0.0225, 0.2353], ["H", 0.3522, 0.1335, 0.8341], ["H", 0.9553, 0.2835, 0.89], ["H", 0.8546, 0.327, 0.8613], ["H", 0.013, 0.4875, 0.8826]]}, "structure_after_r2scan": {"lattice_angstrom": [[11.0, 0.0, 0.0], [-5.5, 9.526, 0.0], [0.0, 0.0, 26.291]], "sites_fractional": [["Mo", 0.2107, 0.7115, 0.0592], ["S", 0.8781, 0.3791, 0.9997], ["S", 0.8771, 0.3779, 0.1181], ["Mo", 0.3791, 0.0459, 0.0592], ["S", 0.0447, 0.7134, 0.0005], ["S", 0.0449, 0.7119, 0.118], ["Mo", 0.2106, 0.212, 0.0598], ["S", 0.8783, 0.8785, 0.0011], ["S", 0.8783, 0.879, 0.1195], ["Mo", 0.3781, 0.5453, 0.0593], ["S", 0.0452, 0.2129, 0.001], ["S", 0.0447, 0.2143, 0.1188], ["Mo", 0.5449, 0.8791, 0.0594], ["S", 0.2114, 0.5455, 0.9998], ["S", 0.2116, 0.5456, 0.1185], ["Mo", 0.5447, 0.3797, 0.0587], ["S", 0.2107, 0.0454, 0.0005], ["S", 0.2131, 0.0468, 0.119], ["Mo", 0.7107, 0.7109, 0.0599], ["S", 0.377, 0.3785, 0.9999], ["S", 0.3792, 0.3794, 0.1182], ["Mo", 0.8793, 0.0458, 0.0598], ["S", 0.5452, 0.7119, 0.0003], ["S", 0.5439, 0.7114, 0.1188], ["Mo", 0.7105, 0.211, 0.0588], ["S", 0.3777, 0.8784, 0.0002], ["S", 0.3779, 0.8786, 0.1183], ["Mo", 0.8785, 0.5451, 0.0591], ["S", 0.5444, 0.2117, 0.9995], ["S", 0.5454, 0.2126, 0.1176], ["Mo", 0.0453, 0.8799, 0.0601], ["S", 0.7119, 0.5463, 0.9996], ["S", 0.7094, 0.5432, 0.1173], ["Mo", 0.0445, 0.3799, 0.0594], ["S", 0.712, 0.0447, 0.0002], ["S", 0.7113, 0.0453, 0.1186], ["La", 0.2784, 0.346, 0.336], ["O", 0.507, 0.3108, 0.4706], ["O", 0.4269, 0.2376, 0.7018], ["O", 0.5642, 0.1056, 0.791], ["La", 0.7324, 0.9353, 0.6597], ["O", 0.7797, 0.1881, 0.6454], ["P", 0.0587, 0.9354, 0.81], ["O", 0.0527, 0.1649, 0.4071], ["O", 0.6189, 0.1499, 0.5324], ["P", 0.1625, 0.6313, 0.7486], ["O", 0.586, 0.5112, 0.2054], ["P", 0.9204, 0.7775, 0.6188], ["O", 0.9839, 0.492, 0.3329], ["O", 0.3351, 0.3647, 0.2436], ["O", 0.841, 0.2534, 0.3734], ["O", 0.5785, 0.8617, 0.5809], ["O", 0.9539, 0.7475, 0.6735], ["O", 0.0946, 0.6332, 0.7996], ["O", 0.4462, 0.9905, 0.5975], ["O", 0.2467, 0.3208, 0.7072], ["La", 0.8195, 0.543, 0.2995], ["P", 0.0681, 0.0288, 0.269], ["O", 0.4974, 0.858, 0.7868], ["O", 0.8324, 0.4448, 0.6384], ["O", 0.5951, 0.2481, 0.6174], ["O", 0.5661, 0.0826, 0.2188], ["O", 0.0627, 0.7817, 0.3116], ["O", 0.4101, 0.5901, 0.3344], ["O", 0.9442, 0.264, 0.4707], ["P", 0.4887, 0.4013, 0.2428], ["La", 0.882, 0.9201, 0.3882], ["P", 0.2023, 0.5944, 0.5693], ["O", 0.9685, 0.0584, 0.642], ["O", 0.0446, 0.6144, 0.8909], ["O", 0.0026, 0.9439, 0.4845], ["O", 0.9349, 0.1095, 0.8959], ["O", 0.0457, 0.3061, 0.3106], ["O", 0.5072, 0.1318, 0.3058], ["O", 0.4413, 0.8303, 0.3492], ["O", 0.2755, 0.7957, 0.7327], ["O", 0.0327, 0.8007, 0.8429], ["O", 0.0693, 0.5372, 0.7102], ["O", 0.5056, 0.6014, 0.5033], ["P", 0.4097, 0.1909, 0.4363], ["O", 0.7061, 0.3041, 0.8539], ["O", 0.0556, 0.9119, 0.5996], ["O", 0.198, 0.0578, 0.8182], ["O", 0.7165, 0.8064, 0.4579], ["P", 0.5161, 0.1454, 0.5697], ["O", 0.0777, 0.1411, 0.2298], ["P", 0.5717, 0.3552, 0.722], ["O", 0.2632, 0.857, 0.2517], ["O", 0.2403, 0.4863, 0.5698], ["O", 0.5999, 0.559, 0.4225], ["P", 0.0703, 0.2886, 0.4396], ["O", 0.0367, 0.8861, 0.7528], ["O", 0.7098, 0.0393, 0.7381], ["O", 0.3625, 0.2259, 0.3877], ["O", 0.8363, 0.6789, 0.3813], ["P", 0.2569, 0.7862, 0.4839], ["P", 0.7404, 0.5511, 0.4138], ["O", 0.4619, 0.0881, 0.4278], ["O", 0.6992, 0.4198, 0.3817], ["O", 0.132, 0.9227, 0.4092], ["O", 0.2638, 0.7637, 0.4302], ["O", 0.0718, 0.9142, 0.2323], ["P", 0.4966, 0.732, 0.3594], ["P", 0.913, 0.5123, 0.5872], ["O", 0.57, 0.3322, 0.7811], ["P", 0.5766, 0.2338, 0.8247], ["O", 0.9303, 0.9505, 0.8229], ["P", 0.981, 0.3589, 0.3496], ["O", 0.9315, 0.9612, 0.2975], ["P", 0.1061, 0.7952, 0.2554], ["O", 0.4723, 0.6927, 0.4209], ["O", 0.2182, 0.1153, 0.6516], ["O", 0.7944, 0.8137, 0.72], ["O", 0.0438, 0.4109, 0.2104], ["O", 0.6153, 0.4953, 0.704], ["O", 0.2754, 0.8269, 0.8574], ["O", 0.4067, 0.858, 0.5134], ["O", 0.3929, 0.3632, 0.6248], ["O", 0.716, 0.0224, 0.8352], ["La", 0.7442, 0.2891, 0.4521], ["O", 0.174, 0.6416, 0.5161], ["P", 0.5748, 0.1995, 0.2565], ["O", 0.6539, 0.8023, 0.3516], ["P", 0.5792, 0.6719, 0.4548], ["P", 0.8379, 0.969, 0.8744], ["O", 0.0694, 0.5567, 0.6025], ["O", 0.1364, 0.1603, 0.5668], ["O", 0.2089, 0.3558, 0.4678], ["O", 0.1976, 0.0944, 0.3029], ["P", 0.3181, 0.2782, 0.6707], ["O", 0.4872, 0.7884, 0.694], ["P", 0.6379, 0.0135, 0.7877], ["O", 0.4796, 0.2522, 0.228], ["P", 0.1348, 0.9639, 0.4637], ["La", 0.3557, 0.3584, 0.5327], ["O", 0.7228, 0.3204, 0.2571], ["P", 0.7252, 0.2842, 0.6513], ["P", 0.8891, 0.7554, 0.7301], ["O", 0.9745, 0.3734, 0.868], ["O", 0.8005, 0.5354, 0.4633], ["O", 0.9207, 0.658, 0.5843], ["O", 0.5493, 0.4373, 0.2966], ["P", 0.126, 0.7276, 0.8513], ["O", 0.397, 0.165, 0.5591], ["P", 0.0932, 0.074, 0.6133], ["O", 0.2659, 0.1151, 0.4721], ["O", 0.1858, 0.8711, 0.5005], ["O", 0.3031, 0.6175, 0.7615], ["O", 0.0959, 0.4075, 0.3968], ["La", 0.3114, 0.9437, 0.346], ["O", 0.0062, 0.6596, 0.2281], ["O", 0.8589, 0.4218, 0.5432], ["O", 0.4415, 0.1779, 0.8551], ["O", 0.3133, 0.7367, 0.5957], ["O", 0.6772, 0.2961, 0.7058], ["O", 0.8544, 0.6298, 0.7591], ["O", 0.7876, 0.7766, 0.612], ["P", 0.4493, 0.8647, 0.5712], ["P", 0.4068, 0.7709, 0.7407], ["H", 0.0294, 0.3566, 0.2414], ["H", 0.1745, 0.2224, 0.2279], ["H", 0.0398, 0.4935, 0.2206], ["H", 0.485, 0.9925, 0.2277], ["H", 0.3438, 0.125, 0.8389], ["H", 0.9832, 0.2965, 0.8823], ["H", 0.8745, 0.336, 0.8614], ["H", 0.0206, 0.5083, 0.8835]]}, "definitions": "The barrier for holes is the channel's valence edge less the insulator's, and that for electrons is the insulator's conduction edge less the channel's. By our own rule, the glass's valence edge passes over one filled level for every 20 anions, which in oxides usually puts it 0.2 to 0.7 eV under the highest, and with nitrogen can put it further. Its conduction edge passes over up to as many empty levels that are spread over fewer than ten atoms.", "run_times": ["r²SCAN and HSE06 on the channel in our DFT code, 2 runs (3 to 12 atoms): 8 to 30 s each on 16 vCPUs (AMD EPYC, Intel Xeon).", "melt, quench and vibrations of the glass with PET-MAD, 6 runs (99 atoms): 812 to 2,364 s each on 4 vCPUs (AMD EPYC, Intel Xeon).", "r²SCAN relaxation of the glass in our DFT code, 6 runs (99 atoms): 220 to 445 s each on 16 vCPUs (AMD EPYC).", "levels of the glass in our DFT code, once with HSE06 and twice with dielectric-dependent PBE0, 6 runs (99 atoms): 234 to 857 s each on 16 vCPUs (AMD EPYC, Intel Xeon).", "melt and quench of the film with PET-MAD, 16 runs (131 atoms): 2,027 to 2,880 s each on 4 vCPUs (AMD EPYC).", "relaxation of the sheet on the film with PET-MAD and D3, 16 runs (167 atoms): 329 to 934 s each on 4 vCPUs (AMD EPYC).", "r²SCAN+rVV10 relaxation of the stack in our DFT code, 16 runs (167 atoms): 73 to 300 s each on 16 vCPUs (AMD EPYC, Intel Xeon)."]}